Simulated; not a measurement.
{"formula": "VRu2Zn", "space_group": "Fm-3m", "property": "optical response and colour of a metal", "method": {"name": "r²SCAN", "program": "dft", "known_error": "In our tests on 21 metals, its reflectance near 633 nm missed the measured one by 4 percentage points in the median, but by 19 to 28 in copper, TiN and AuAl₂, and in an earlier test by 38 in VN."}, "notes": ["The spectrum is that of independent particles, without local fields or spin–orbit coupling. The free electrons' damping isn't calculated, but taken as 0.1 eV. The transitions between bands are smeared by 0.1 eV, and their lifetimes, which would smooth peaks and dips, are left out.", "A reflectance is a flat surface's at normal incidence, and the colour is that of its mirror reflection in daylight. They and ε are means over polarisations. The film is free-standing and has that mean ε, and the sunlight is AM1.5G. The sphere is far smaller than the wavelength, and a value for a range is a mean over photon energy.", "The lowest plasmon is taken as the first energy at which ε₁ rises through zero with an ε₂ under 2, or under 5 if that zero is sharp. The strongest peak of energy loss can lie far higher. Over 8 eV ε₁ often grazes zero, so the plasmon can be many eV wide, and another zero could have counted. Its energy hasn't been tested against measurement."], "values": {"unscreened_plasma_energy_of_free_electrons_eV": 4.89, "lowest_plasmon_eV": 10.58, "interband_onset_eV": null, "reflectance_percent": {"450 nm": 72, "550 nm": 66, "633 nm": 65, "650 nm": 65}, "permittivity_at_633_nm": {"ε1": 22, "ε2": 56}, "interband_ε2": {"0.5 eV": 32, "0.75 eV": 5.8, "1 eV": 7.0, "1.25 eV": 15, "1.5 eV": 32, "2 eV": 58, "3 eV": 29, "5 eV": 8.5}, "colour_CIELAB": {"L*": 85, "a*": 2, "b*": -4, "C*": 4}, "sunlight_absorbed_by_an_opaque_piece_percent": 37, "daylight_through_a_10_nm_film_percent": 6, "absorption_of_a_small_sphere_in_water_um2_per_um3": {"400 to 700 nm": 5.3, "700 to 1350 nm": 2.0}, "mean_interband_ε2_from_800_to_2500_nm": 14}, "structure": {"cell": {"a": 5.962}, "sites": [["V", "4a", 0, 0, 0], ["Ru", "8c", 0.25, 0.25, 0.25], ["Zn", "4b", 0.5, 0.5, 0.5]], "relaxed_in": "r²SCAN", "starting_structure": "a calculated one from the Alexandria database"}, "ground_state": {"method": "r²SCAN", "program": "dft", "energy_above_hull_meV_per_atom": 20, "magnetic_order": "none"}, "notes_on_the_results": {"notes": ["The mean ε₁ first rises through zero at 0.87 eV, but with an ε₂ of 9.5 that is too damped to count as a plasmon. The lowest zero that is sharp, or has little loss, is the plasmon at 10.58 eV.", "Up to 8 eV, the mean ε₂ of the transitions between bands has a local peak of 60 at 2.0 eV. It is already over 1 at 0.3 eV, the lowest energy that is looked at, so no onset is given. A clear window, in which it stays under 1 just above the plasmon, is looked for only where the plasmon lies under 5 eV.", "Between 0.5 and 5 eV, a small sphere of it in water absorbs with its most prominent peak at 0.85 eV, where its cross-section for each volume is 9.4 μm² per μm³ and ε is −2.4 + 9.6i. By 5 eV that cross-section has risen further, to 51. The sphere's plasmon needs ε₁ near −3.5 and a small ε₂."]}, "run_times": {"this_property": ["r²SCAN single point with independent-particle optics (4 atoms, 10×10×10 k-mesh, 62 bands, k·p interpolation between the k-points): 22 s on 4 vCPUs (Intel Xeon)."]}}